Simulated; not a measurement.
{"formula": "SiB3", "space_group": "Imma", "property": "phonon spectrum", "method": {"name": "harmonic phonons by finite displacements in r²SCAN", "program": "The DFT code for the forces and phonopy 4.13 for the interpolation, with our own scripts for the force constants and sums", "known_error": "In our tests of r²SCAN on insulators without moments, the highest optical frequency at Γ, without any longitudinal shift, was typically 1.3% from the measured one (91 crystals) and the entropy at 298 K 1.2% (62), with nine in ten within about 6 and 4%, but one soft polar mode was 30% too low."}, "notes": ["The force constants are from frozen waves at 5 distinct wavevectors, on a superlattice that is at least 12 Å across.", "The LO–TO splitting is from Born charges and ε∞ found by perturbation theory with r²SCAN.", "The sums over the modes are given whether or not the crystal survives to each temperature, and leave out anharmonicity and thermal expansion.", "An instability between the calculated wavevectors could be missed, as could a weak one to a uniform strain.", "The Debye temperature is that of a Debye spectrum with the same mean frequency, and can lie far from the usual one, which rests on the sound waves.", "The dispersion's lines are in the reciprocal axes of the conventional cell, and run from Γ up to the wave that doubles the primitive cell. A point with * is interpolated, which is least sure for the lowest branches, and can make a real mode imaginary. At ζ = 0 the longitudinal modes have their shift for that direction. Only the lowest and the highest modes are listed, and … stands for the rest.", "Wavevectors q are in the reciprocal axes of the conventional cell. After ≡ comes the shortest equivalent one.", "The remaining notes are on the crystal's structure and ground state.", "The gap in r²SCAN is typically 20 to 30% too narrow, by our tests."], "values": {"has_imaginary_modes": false, "highest_frequency_cm-1": 1081, "optical_frequencies_at_gamma_cm-1": [184, 189, 201, 220, 230, 235, 244, 254, 260, 265, 284, 293, 293, 302, 316, 322, 345, 346, 351, 366, 382, 407, 415, 438, 447, 456, 457, 458, 459, 461, 478, 497, 511, 530, 530, 530, 540, 555, 557, 570, 584, 587, 594, 629, 631, 632, 637, 654, 657, 690, 704, 706, 716, 723, 738, 739, 740, 743, 746, 755, 766, 766, 772, 777, 779, 796, 803, 803, 806, 815, 853, 873, 876, 882, 885, 885, 893, 906, 910, 911, 913, 917, 925, 932, 937, 979, 984, 987, 988, 1050, 1057, 1067, 1080], "frequencies_at_zone_boundary_cm-1": {"q = (0, 0, 1) ≡ (0, 1, 0)": [144, 159, 171, 173, 187, 209, 210, 218, 225, 246, 268, 270, 270, 276, 278, 280, 301, 308, 312, 324, 335, 338, 347, 383, 394, 402, 440, 455, 456, 457, 464, 464, 476, 484, 484, 516, 530, 534, 539, 543, 546, 562, 568, 586, 595, 595, 625, 629, 635, 636, 641, 664, 678, 692, 709, 712, 717, 740, 745, 745, 745, 750, 759, 763, 769, 775, 777, 778, 796, 805, 809, 812, 815, 858, 866, 875, 876, 880, 888, 892, 899, 910, 911, 921, 923, 927, 928, 932, 980, 981, 987, 989, 1049, 1061, 1066, 1081], "q = (1/2, 1/2, 0)": [151, 151, 158, 158, 184, 184, 216, 216, 244, 244, 256, 256, 291, 291, 302, 302, 312, 312, 338, 338, 358, 358, 363, 363, 377, 377, 397, 397, 446, 446, 467, 467, 486, 486, 505, 505, 517, 517, 551, 551, 570, 570, 582, 582, 601, 601, 614, 614, 640, 640, 675, 675, 683, 683, 697, 697, 733, 733, 741, 741, 754, 754, 756, 756, 759, 759, 762, 762, 803, 803, 814, 814, 863, 863, 866, 866, 875, 875, 885, 885, 912, 912, 916, 916, 919, 919, 932, 932, 981, 981, 987, 987, 1055, 1055, 1074, 1074], "q = (0, 1/2, 1/2)": [156, 156, 180, 189, 201, 207, 220, 231, 250, 256, 275, 277, 282, 295, 315, 320, 335, 346, 354, 354, 358, 362, 368, 370, 378, 380, 404, 404, 410, 411, 458, 473, 475, 477, 482, 501, 533, 535, 538, 541, 556, 560, 582, 586, 605, 609, 634, 637, 646, 647, 663, 664, 665, 667, 692, 696, 713, 715, 736, 737, 743, 744, 760, 761, 772, 772, 776, 778, 790, 790, 819, 821, 844, 850, 868, 869, 877, 877, 879, 882, 902, 913, 916, 921, 926, 931, 933, 934, 976, 978, 987, 988, 1061, 1062, 1063, 1064], "q = (1/2, 0, 1/2)": [165, 178, 184, 188, 199, 206, 221, 229, 231, 234, 261, 265, 298, 317, 325, 333, 337, 349, 353, 355, 356, 357, 368, 368, 380, 393, 398, 409, 423, 431, 433, 471, 478, 480, 488, 497, 512, 525, 528, 546, 571, 576, 582, 584, 598, 608, 612, 614, 635, 636, 652, 653, 682, 692, 704, 710, 731, 735, 739, 743, 744, 745, 753, 755, 759, 760, 764, 764, 796, 798, 818, 819, 862, 863, 867, 868, 873, 873, 875, 881, 912, 913, 914, 914, 924, 925, 932, 936, 977, 977, 984, 989, 1058, 1061, 1066, 1067]}, "dispersion_cm-1": {"(ζ, 0, 0)": {"ζ = 0": [0, 0, 0, 184, 189, 208, 220, 230, 235, 244, 254, 260, 265, 284, 293, 302, 314, "…", 988, 1050, 1057, 1067, 1080], "ζ = 1/2*": [123, 136, 178, 180, 180, 187, 189, 206, 237, 256, 263, 264, 268, 294, 300, 314, "…", 986, 1053, 1056, 1074, 1074], "ζ = 1": [144, 159, 171, 173, 187, 209, 210, 218, 225, 246, 268, 270, 270, 276, 278, 280, "…", 989, 1049, 1061, 1066, 1081]}, "(0, ζ, 0)": {"ζ = 0": [0, 0, 0, 184, 189, 201, 220, 230, 235, 244, 254, 260, 265, 284, 293, 301, 302, "…", 988, 1050, 1057, 1067, 1080], "ζ = 1/2*": [90, 95, 164, 181, 187, 198, 216, 222, 227, 237, 250, 261, 271, 279, 282, "…", 989, 1050, 1059, 1067, 1080], "ζ = 1": [144, 159, 171, 173, 187, 209, 210, 218, 225, 246, 268, 270, 270, 276, 278, 280, "…", 989, 1049, 1061, 1066, 1081]}, "(0, 0, ζ)": {"ζ = 0": [0, 0, 0, 184, 189, 201, 220, 230, 235, 246, 254, 260, 265, 284, 293, 293, 302, "…", 988, 1050, 1057, 1067, 1080], "ζ = 1/2*": [154, 178, 180, 186, 192, 200, 219, 237, 243, 248, 251, 277, 293, 314, 317, "…", 990, 1061, 1063, 1063, 1064], "ζ = 1": [144, 159, 171, 173, 187, 209, 210, 218, 225, 246, 268, 270, 270, 276, 278, 280, "…", 989, 1049, 1061, 1066, 1081]}}, "density_of_states": {"bin_width_cm-1": 100, "percent_of_modes": [0, 6, 9, 12, 10, 10, 10, 15, 11, 12, 4]}, "mean_frequency_cm-1": 612, "mean_frequency_by_element_cm-1": {"Si": 346, "B": 701}, "debye_temperature_of_the_mean_frequency_K": 1175, "widest_gap_cm-1": 58, "branch_groups": [{"branches": 80, "range_cm-1": [0, 893], "kinetic_energy_percent": {"B": 71, "Si": 29}}, {"branches": 8, "range_cm-1": [899, 937], "kinetic_energy_percent": {"B": 97}}, {"branches": 4, "range_cm-1": [976, 991], "kinetic_energy_percent": {"B": 95}}, {"branches": 4, "range_cm-1": [1049, 1081], "kinetic_energy_percent": {"B": 100}}], "zero_point_energy_meV_per_atom": 113.9, "vibrational_free_energy_meV_per_atom": {"50 K": 114, "100 K": 114, "200 K": 111, "298 K": 104, "600 K": 58, "1000 K": -53}, "vibrational_entropy_J_per_K_mol_atoms": {"50 K": 0.1, "100 K": 1.0, "200 K": 4.4, "298 K": 8.6, "600 K": 20.6, "1000 K": 31.9}, "isochoric_heat_capacity_J_per_K_mol_atoms": {"50 K": 0.4, "100 K": 2.5, "200 K": 8.2, "298 K": 13.1, "600 K": 20.5, "1000 K": 23.2}, "isochoric_specific_heat_at_298_K_J_per_g_K": 0.866, "mean_on_site_force_constant_N_per_m": {"Si": 239, "B": 345}, "rms_displacement_along_one_axis_at_298_K_Å": {"Si": 0.064, "B": 0.061}, "rms_displacement_along_one_axis_at_0_K_Å": {"Si": 0.046, "B": 0.051}, "rms_displacement_by_axis_at_298_K_Å": {"Si": {"a": 0.074, "b": 0.057, "c": 0.061}, "B": {"a": 0.061, "b": 0.061, "c": 0.061}}}, "structure": {"cell": {"a": 8.363, "b": 12.555, "c": 6.205}, "sites": [["Si", "8h", 0, 0.1545, 0.0025], ["Si", "8i", 0.2315, 0.25, 0.5637], ["B", "8h", 0, 0.0691, 0.7286], ["B", "8h", 0, 0.0744, 0.2764], ["B", "16j", 0.1107, 0.1126, 0.5027], ["B", "16j", 0.1749, 0.0016, 0.3447]], "relaxed_in": "r²SCAN", "starting_structure": "a calculated one from the Materials Project"}, "ground_state": {"method": "r²SCAN", "program": "dft", "energy_above_hull_meV_per_atom": 0, "magnetic_order": "none"}, "notes_on_the_results": {"notes": ["The optical frequencies at Γ are without the shift of the longitudinal modes, which takes none above the highest.", "The zone's boundary is listed only where a wave doubles the cell. The softest mode there has 72% of its kinetic energy on B and 28% on Si, and moves the atoms mostly along c. B moves furthest."]}, "run_times": {"this_property": ["r²SCAN single point, 119 runs: from 7 s (32 atoms, 96 k-points) to 36 s (64 atoms, 48 k-points) on 16 vCPUs (AMD EPYC), summing to 44 min.", "r²SCAN DFPT permittivity and Born charges with their ground state (32 atoms, 72 k-points, further k-points of its own for the field's response): 34 s on 16 vCPUs (AMD EPYC).", "phonopy, phonon spectrum and thermal properties from given force constants (32 atoms): 37 s on 4 vCPUs (Intel Xeon).", "phonopy, phonon density of states from given force constants (32 atoms): 6 s on 4 vCPUs (AMD EPYC).", "phonopy, phonon dispersion from given force constants (32 atoms): 2 s on 4 vCPUs (AMD EPYC).", "Together these used 12 vCPU-hours."]}}